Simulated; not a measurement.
{"formula": "CaZn4", "space_group": "I4/mmm", "property": "plasma frequency and Fermi velocity", "method": {"name": "r²SCAN", "program": "The DFT code and BoltzTraP2 26.3.1", "known_error": "In our tests on 28 metals, its plasma frequencies missed the measured ones by 13% in the median and were mostly too high, most of all in the magnets Fe and FeSn, at 1.7 and 2.6 times the measured."}, "notes": ["BoltzTraP2 interpolated the bands from 244 irreducible k-points. The sums over the Fermi surface are at 300 K, without spin–orbit coupling. The plasma frequency is Drude's, unscreened. All electrons are taken to have one mean free path λ, which isn't calculated. Correlations that make electrons heavier are left out."], "values": {"plasma_frequency_eV": 6.29, "rms_fermi_velocity_1e5_m_per_s": 9.6, "resistivity_times_mean_free_path_1e-16_ohm_m2": 12.5, "lowest_plasma_frequency_eV": 6.26, "highest_plasma_frequency_eV": 6.35, "resistivity_times_mean_free_path_along_best_axis_1e-16_ohm_m2": 12.0, "resistivity_times_mean_free_path_along_worst_axis_1e-16_ohm_m2": 12.8}, "structure": {"cell": {"a": 6.14, "c": 4.693}, "sites": [["Ca", "2a", 0, 0, 0], ["Zn", "8j", 0.1983, 0.5, 0]], "relaxed_in": "r²SCAN", "starting_structure": "a calculated one from the Alexandria database"}, "ground_state": {"method": "r²SCAN", "program": "dft", "energy_above_hull_meV_per_atom": 85, "magnetic_order": "none"}, "notes_on_the_results": {"notes": ["The plasma frequency is 6.26 eV in the ab plane and 6.35 along c, with a root mean square of 6.29. On their own k-mesh, these sums have 0.29 states per eV and atom at the Fermi level.", "The resistivity times λ is 12.8 × 10⁻¹⁶ Ω m² in the ab plane and 12.0 along c, with a harmonic mean of 12.5.", "The remaining notes are on the crystal's structure and ground state.", "Another structure of this formula, one from Alexandria in space group I4/mmm too but with its atoms arranged differently, lies 59 meV per atom below the crystal."]}, "run_times": {"this_property": ["r²SCAN single point with band energies, 3 runs (5 atoms, 500 k-points): from 13 s (bands at 94 k-points) to 22 s (bands at 320 k-points) on 4 vCPUs (Intel Xeon), summing to 50 s.", "BoltzTraP2, band interpolation and Boltzmann transport, 2 runs (5 atoms, 3 bands): 8 s (244 irreducible k-points) and 11 s (94 irreducible k-points) on 4 vCPUs (AMD EPYC).", "Together these used 4.6 vCPU-minutes."]}}